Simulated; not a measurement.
{"property": "binding energies and charge levels of a defect pair", "host": "zinc-blende InP", "formula": "InP", "space_group": "F-43m", "defect": "S on a site of P next to Se on a site of P", "symbol": "S_P–Se_P", "method": "The defects' values and the gaps are calculated by DFT, and not measured. The main ones are the hybrid HSE06's, with r²SCAN's beside them where those were obtained. The program is the DFT code, a plane-wave PAW code, at 420 eV, with one mean-value k-point in each supercell. In every functional the cell is held at r²SCAN's lattice, and the host's sites and the distances between them are r²SCAN's. At each charge r²SCAN relaxed many starts in the small cell (sites, bonds made or broken, spins and random moves), and the best of those in the main cell. HSE06 then relaxed the best few at the charges that might be stable, with further starts where a carrier might settle on one atom. In the main cell the lowest states' energies add r²SCAN's change from that k-point to a 2×2×2 mesh. Charged cells have Kumagai and Oba's correction (Phys. Rev. B 89, 195205), by our own code, with the static permittivity. Band edges are the perfect crystal's in the same functional, a hybrid's from a coarse mesh plus r²SCAN's change to a fine one, and they aren't shifted to the measured gap. As a check of the size, r²SCAN's lowest structures were relaxed again in the large cell. There is no spin–orbit coupling, dispersion term or vibrational energy. Each run's spin is collinear and fixed. Open shells with no net spin were tried only on dangling bonds in a covalent crystal, or where some moments had turned over by themselves. Holes on separate anions were mostly tried only with parallel spins, so their net spin is undecided.", "known_error": "Against 60 measured levels of pairs, most of them in Si and none a deep one in an oxide, this method's HSE06 missed by 0.09 eV on average and by at most 0.42, so close levels or spins may be in the wrong order, and 14 of the 60 came out metastable or at or beyond a band's edge. Against 18 measured binding energies HSE06 missed by 0.21 eV on average and by at most 0.74, nearly always binding too strongly. Other functionals' values weren't checked against measurements. Levels in wide-gap oxides and nitrides are probably less sure, since they move with the share of exact exchange. The large cell moved about 95% of r²SCAN's levels and bindings by 0.09 eV or less, though it tends to move a layered host's further. Searching 61 defects again, with three times the random moves, found a lower state in HSE06 for 5 of them, by 0.2 to 0.5 eV, and at 7 of 183 stable charges.", "definitions": "The two parts are nearest neighbours of their kinds of site, and an interstitial lies beside its partner or on an atom beside it. A binding energy is the separate parts' energy less the pair's, so it's positive where they attract. At a fixed charge the parts share it in the cheapest way that their counted states allow, which may leave a hole (h⁺) or an electron (e⁻) to the crystal. At a given Fermi level each has its own stable charge, and electrons come and go at that level. A neutral defect is the lowest of its neutral state and its charged ones with their carriers given to the crystal, at the band's edge or self-trapped. Each charge has the lowest sites, shape and spin that were found for it, so a level may join states on unlike sites. Levels are thermodynamic. Stable charges, structures and unlabelled values are HSE06's. A level at or just beyond an edge is of a localised state, and may lie inside the real gap, above all where HSE06's is too narrow. Another functional's values are for the same charges, from its own valence band, and may lie outside its own gap. They're left out where no such state was obtained in it, or its lowest isn't counted. A state isn't counted if a carrier has over 30% of its weight spread on the far half of the atoms, so shallow, hydrogen-like levels are missing, and such a donor or acceptor shows as charged across the gap. Nor is one in which the host breaks down at an extreme charge, by joining its anions with more holes than the parts bring or by further atoms leaving their sites, though most that have a milder charge's shape do count, as do most pairs with v_O at +2. Such states weren't searched in full. A state's energy is its cell's less the perfect cell's, with its electrons exchanged at the valence band's top and no reservoir for its atoms. Its nearest atoms are in Å from its middle. An atom's moment is the spin in its share of the cell, which can be a neighbour's dangling bond's. A small v is a vacancy.", "notes_with_values_in_HSE06_unless_they_name_another_method": [], "band_gap_eV": {"HSE06": 1.35, "r2SCAN": 1.03}, "binding_energies": {"at_fixed_charge": [{"reaction": "S_P(+1) + Se_P(+1) → S_P–Se_P(+2)", "binding_eV": {"HSE06": -0.28, "r2SCAN": -0.28, "r2SCAN_in_the_large_cell": -0.27}}], "by_fermi_level_in_HSE06": [{"fermi_level": "the valence band's top", "reaction": "S_P(+1) + Se_P(+1) → S_P–Se_P(+2)", "binding_eV": {"HSE06": -0.28}}, {"fermi_level": "mid-gap", "reaction": "S_P(+1) + Se_P(+1) → S_P–Se_P(+2)", "binding_eV": {"HSE06": -0.28}}, {"fermi_level": "the conduction band's bottom", "reaction": "S_P(+1) + Se_P(+1) → S_P–Se_P(+2)", "binding_eV": {"HSE06": -0.28}}], "between_neutral_defects_in_HSE06": {"binding_eV": {"HSE06": -0.28}, "with_their_carriers_in_the_crystal": ["S_P–Se_P(+2)", "S_P(+1)", "Se_P(+1)"]}, "further_apart_in_r2SCAN": {"charge": 2, "about": "Some pairings beyond nearest neighbours, on the nearest pair's kinds of site, each relaxed once at its spin, with no search. A negative energy means that it's bound more strongly.", "pairings": [{"sites_apart_Å": 5.91, "energy_above_the_nearest_pair_eV": {"r2SCAN": -0.08}}]}}, "stable_charges_in_HSE06": [2], "charge_transition_levels": [], "parts_alone": {"S_P": {"stable_charges_in_HSE06": [1], "charge_transition_levels": []}, "Se_P": {"stable_charges_in_HSE06": [1], "charge_transition_levels": []}}, "states": [{"method": "HSE06, with r²SCAN's change to the finer mesh in its energy", "charge": 2, "stable_for_fermi_levels_eV": [0.0, 1.35], "net_spin_μB": 0, "structure": "One Se lies on a 4-fold site of P, with 4 In at 2.69 to 2.76 Å. One S lies on a 4-fold site of P, with 4 In at 2.60 to 2.68 Å. Those two atoms are 4.17 Å apart.", "energy_eV": {"HSE06": -4863.349}, "of_which_Kumagai_Oba_correction_eV": 0.382, "nearest_atoms": ["Se 0.00 1.47 -1.48", "S 0.00 -1.47 1.48", "In 1.63 -0.04 0.04", "In -1.53 -3.02 -0.07", "In -1.53 0.07 3.02", "In 1.55 -3.02 3.02", "In -1.57 -0.09 -3.08", "In -1.57 3.08 0.09", "In 1.59 3.07 -3.07"]}, {"method": "HSE06, with r²SCAN's change to the finer mesh in its energy", "charge": 0, "stable_for_fermi_levels_eV": null, "net_spin_μB": 0, "structure": "One S lies between the sites, with 3 In at 2.51 to 2.52 Å. One In lies between the sites, with 1 S at 2.52 Å, 2 P at 2.60 Å and 1 In at 2.83 Å. One Se lies on a 4-fold site of P, with 3 In at 2.63 to 2.66 Å and 1 S at 3.35 Å. A 4-fold site of P is empty, 1.20 Å from the S, 1.98 Å from the In and 4.17 Å from the Se. A 4-fold site of In is empty, 2.53 Å from the S, 1.19 Å from the In and 2.53 Å from the Se. The two empty sites are 2.56 Å apart.", "energy_eV": {"HSE06": -4860.196}, "of_which_Kumagai_Oba_correction_eV": 0}], "search": {"charges_tried": [0, 1, 2, 3, 4], "r2SCAN_relaxations_in_the_small_cell": 251, "r2SCAN_relaxations_in_the_main_cell": 17, "HSE06_relaxations": 6}, "host_crystal": {"lattice": "relaxed in r²SCAN", "primitive_cell_Å": ["2.9536 -2.9536 0.0000", "-2.9536 0.0000 -2.9536", "2.9536 2.9536 0.0000"], "atoms_Å": ["In 0.0000 0.0000 0.0000", "P 1.4768 -1.4768 -1.4768"], "static_permittivity_in_r2SCAN_xx_yy_zz": [12.7, 12.7, 12.7], "supercells": {"small": {"atoms": 64, "nearest_image_Å": 11.8}, "main": {"atoms": 216, "nearest_image_Å": 17.7, "matrix": [[-3, -6, -3], [-3, 0, 3], [-3, 0, -3]], "k_point": [0.23, -0.23, -0.25]}, "large": {"atoms": 512, "nearest_image_Å": 23.6}}}, "run_times": ["search of many r²SCAN relaxations, four at a time, in the small cell, 9 runs (64 atoms): 807 to 1,849 s each on 16 vCPUs (AMD EPYC).", "r²SCAN relaxation, in the main cell, 19 runs: 4 to 15 s each on one H100.", "HSE06 band edges, in the primitive cell (2 atoms): 10 s on 32 vCPUs (AMD EPYC).", "r²SCAN band edges, in the primitive cell, 2 runs (2 atoms): 5 to 24 s each on 32 vCPUs (AMD EPYC).", "HSE06 relaxation, in the main cell, 7 runs: 12 to 47 s each on one H100.", "r²SCAN single point, in the main cell on 2×2×2 k-points, 13 runs: 9 s each on one H100.", "r²SCAN single point, in the main cell, 4 runs: 5 s each on one H100.", "r²SCAN relaxation, in the large cell, 2 runs: 12 to 19 s each on one H100."]}